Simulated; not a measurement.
{"formula": "TaFeRu2", "space_group": "P4/mmm", "property": "Bader charges", "method": {"name": "r²SCAN, with Bader's analysis of the density", "program": "our DFT code", "known_error": "In our tests on over 100 crystals, our DFT code's and VASP's mean charges of an element differed by 0.01 e in the median, and by about 0.3 e at most, in perchlorates, where our DFT code's match a calculation with all the electrons."}, "notes": ["A Bader charge is not an oxidation state: in a salt it's usually smaller, and in an alloy it also counts how the atoms share the space.", "Our own script averages the atoms' charges, and gives any maximum of the density on a bond between two like atoms of a non-metal or metalloid to those atoms.", "Electrons between the atoms, as in an electride, count as an atom's unless the density has a maximum there.", "The values leave out spin–orbit coupling.", "The remaining notes are on the crystal's structure and ground state.", "r²SCAN puts the magnetic metals Cr, Fe and Co too low in energy beside many of their compounds, so one that has been made can seem unstable, most of all where that element is among its competing phases.", "r²SCAN can give a metal moments that are too large, or that the real one lacks, and can choose the wrong order."], "caution": "The crystal's structure or ground state is in some doubt; see the notes after the results.", "values": {"mean_charges_e": {"Ta": 1.33, "Fe": 0.53, "Ru": -0.93}, "mean_basin_volumes_Å3": {"Ta": 12.7, "Fe": 11.0, "Ru": 17.3}}, "structure": {"cell": {"a": 3.112, "c": 6.017}, "sites": [["Ta", "1a", 0, 0, 0], ["Fe", "1b", 0, 0, 0.5], ["Ru", "2h", 0.5, 0.5, 0.2562]], "relaxed_in": "r²SCAN", "starting_structure": "a calculated one from the Open Quantum Materials Database"}, "ground_state": {"method": "r²SCAN", "program": "our DFT code", "energy_above_hull_meV_per_atom": 26, "magnetic_order": "antiferromagnetic", "kind_of_order_is_decided_in_this_method": false}, "notes_on_the_results": {"notes": ["The remaining notes are on the crystal's structure and ground state.", "The crystal lies 26 meV per atom above another structure of this formula, one from the Materials Project in space group Fm-3m.", "The magnetic order is undecided, since the lowest states are too close to rank with confidence."]}, "run_times": {"this_property": ["Our DFT code, r²SCAN single point with Bader charges (8 atoms, 1,800 k-points, spin-polarised): 26 s on 16 vCPUs (AMD EPYC)."]}}